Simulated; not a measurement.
{"formula": "Ca2ReN3", "space_group": "C2/c", "property": "band gap", "method": {"name": "HSE06, without phonons or spin–orbit coupling, but for the values that name the coupling", "program": "dft", "known_error": "In our tests HSE06 closed several narrow gaps, of up to 0.3 eV, and an optical one of 0.75 eV. A zero can also be false where the real crystal has a lower symmetry."}, "notes": ["The calculation keeps the crystal's symmetry, so it could miss a gap that needs orbitals or charges to order, or atoms to pair."], "caution": "The crystal's structure or ground state is in some doubt; see the notes after the results.", "values": {"band_gap_eV": 0.0, "band_gap_with_spin_orbit_eV": 0.0}, "structure": {"cell": {"a": 5.273, "b": 10.743, "c": 11.978, "beta": 96.82}, "sites": [["Ca", "8f", 0.2177, 0.2021, 0.3609], ["Ca", "8f", 0.238, 0.1117, 0.9226], ["Re", "8f", 0.2081, 0.4932, 0.8302], ["N", "4e", 0, 0.009, 0.25], ["N", "4e", 0, 0.3655, 0.25], ["N", "8f", 0.1916, 0.3305, 0.8775], ["N", "8f", 0.2402, 0.4105, 0.459]], "relaxed_in": "r²SCAN", "starting_structure": "a calculated one from the Alexandria database"}, "ground_state": {"method": "r²SCAN", "program": "dft", "energy_above_hull_meV_per_atom": 0, "band_gap_eV": 0.0, "band_gap_with_spin_orbit_eV": 0.0, "magnetic_order": "none"}, "notes_on_the_results": {"notes": ["The bands touch, cross or nearly do, so any gap is under 0.05 eV.", "The band edges aren't followed once the gap has closed, so how far the bands overlap or have crossed is unknown.", "When HSE06 is made self-consistent with spin–orbit coupling, any gap is still under 0.05 eV.", "The remaining notes are on the crystal's structure and ground state.", "The ground state's bands, in r²SCAN, touch or overlap only slightly, and that functional can close a real gap."]}, "run_times": {"this_property": ["HSE06 single point with band energies (24 atoms, 50 k-points, bands at 10 k-points): 28 s on 16 vCPUs (AMD EPYC).", "HSE06 single point (24 atoms, 50 k-points): 53 s on 16 vCPUs (Intel Xeon).", "HSE06+SOC single point with band energies (24 atoms, 50 k-points, bands at 3 k-points): 15 min on 16 vCPUs (Intel Xeon).", "Together these used 4.3 vCPU-hours."]}}